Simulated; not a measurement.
{"formula": "CuMgCoF6", "space_group": "C2/c", "property": "electronic permittivity and Born charges", "method": {"name": "HSE06 perturbation theory, with the ions held, on the structure from r²SCAN+U (U = 2.3 eV on Co), in its magnetic order", "program": "dft", "known_error": "In our tests of HSE06 on 15 magnetic insulators, beside four in which it gave no value or didn't finish, the electronic permittivity was typically 6% from the measured one, and no crystal's mean error was much over 10%, except in two compounds of Eu, whose values were 20 and 51% too high."}, "notes": ["The indices and the reflectance, at normal incidence, hold well below the gap and above the vibrations, and the polarisability is by Clausius and Mossotti's relation. A single permittivity is a mean over directions, and the single index and the reflectance follow from the mean electronic permittivity. The principal indices are listed lowest first, and the birefringence is their spread.", "Tensors have x along a and y in the plane of a and b, and a Born tensor is that of the atom at its site's listed position, with a row for each direction of the field. An element's sites are numbered in the structure's order.", "The structure's stability wasn't tested in HSE06.", "The remaining notes are on the crystal's structure and ground state.", "r²SCAN+U can choose the wrong magnetic order, or give one to a crystal that really has none."], "caution": "Some of these results are doubtful; see the notes after them.", "structure": {"cell": {"a": 5.109, "b": 8.927, "c": 8.786, "beta": 91.08}, "sites": [["Cu", "4a", 0, 0, 0], ["Mg", "4e", 0, 0.3213, 0.25], ["Co", "4e", 0, 0.6545, 0.25], ["F", "8f", 0.1554, 0.1525, 0.375], ["F", "8f", 0.1718, 0.4864, 0.3708], ["F", "8f", 0.1814, 0.1826, 0.8654]], "relaxed_in": "r²SCAN+U (U = 2.3 eV on Co)", "starting_structure": "a calculated one from the Alexandria database"}, "values": {"electronic_permittivity": 2.31, "refractive_index": 1.52, "principal_refractive_indices": [1.505, 1.52, 1.534], "birefringence": 0.029, "reflectance_below_the_gap": 0.043, "electronic_polarisability_Å3_per_formula_unit": 7.27, "electronic_permittivity_tensor": [[2.35, 0, 0.01], [0, 2.31, 0], [0.01, 0, 2.27]], "born_charges_e": [{"site": "Cu", "mean": 2.25, "tensor": [[2.25, -0.26, 0.02], [-0.01, 2.19, 0.06], [0.05, 0.12, 2.29]]}, {"site": "Mg", "mean": 2.08, "tensor": [[2.13, 0, 0], [0, 2.22, 0], [0.07, 0, 1.89]]}, {"site": "Co", "mean": 2.17, "tensor": [[2.23, 0, 0.07], [0, 2.23, 0], [0.03, 0, 2.06]]}, {"site": "F1", "mean": -1.07, "tensor": [[-1.12, -0.16, 0.3], [-0.1, -1.05, 0.31], [0.3, 0.36, -1.06]]}, {"site": "F2", "mean": -1.08, "tensor": [[-1.16, 0.05, -0.41], [0.09, -1.04, 0.05], [-0.43, 0.06, -1.05]]}, {"site": "F3", "mean": -1.09, "tensor": [[-1.03, 0.06, 0.06], [0.07, -1.23, 0.34], [0.05, 0.33, -1.01]]}]}, "ground_state": {"method": "r²SCAN+U", "program": "dft", "energy_above_hull_meV_per_atom": 59, "magnetic_order": "ferrimagnetic", "kind_of_order_is_decided_in_this_method": false}, "notes_on_the_results": {"notes": ["Where the gap without exact exchange is narrow or closed, as it is here, HSE06's electronic permittivity can be far off.", "The remaining notes are on the crystal's structure and ground state.", "The crystal's relaxation began in space group P-31c with 18 atoms in the primitive cell, and didn't keep that symmetry.", "The magnetic order is undecided, since the lowest states are too close to rank with confidence.", "The crystal has moments on Cu, which has no U, and in our tests on such compounds the gap in r²SCAN+U was typically a third of HSE06's."]}, "run_times": {"this_property": ["HSE06 single point (18 atoms, 48 k-points, spin-polarised): 4.6 min on 16 vCPUs (Intel Xeon).", "HSE06 DFPT permittivity and Born charges with their ground state (18 atoms, 48 k-points, further k-points of its own for the field's response, spin-polarised): 6.8 min on 32 vCPUs (AMD EPYC).", "Together these used 4.8 vCPU-hours."]}}